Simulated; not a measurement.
{"formula": "La2GeNbN5", "space_group": "Cmc2_1", "property": "electric field gradients and quadrupole couplings", "method": {"name": "r²SCAN", "program": "dft", "known_error": "In our tests on 74 crystals, 83 quadrupole couplings of various elements lay typically 10% from the measured ones, and within 25% four times in five, though small ones can be far off."}, "notes": ["The gradients are for atoms at rest. Vzz is the tensor's principal value of largest size. A coupling is the size of eQVzz/h, for the isotope's tabulated quadrupole moment Q (Stone, IAEA, INDC(NDS)-0833, 2021). A site's number counts its element's sites in the structure's order."], "caution": "Some of these results are doubtful; see the notes after them.", "structure": {"cell": {"a": 3.26, "b": 14.767, "c": 10.364}, "sites": [["La", "4a", 0, 0.1123, 0], ["La", "4a", 0, 0.1254, 0.3846], ["Ge", "4a", 0, 0.4471, 0.2379], ["Nb", "4a", 0, 0.2185, 0.6714], ["N", "4a", 0, 0.0448, 0.6447], ["N", "4a", 0, 0.2873, 0.0415], ["N", "4a", 0, 0.3209, 0.303], ["N", "4a", 0, 0.3438, 0.6887], ["N", "4a", 0, 0.4992, 0.8976]], "relaxed_in": "r²SCAN", "starting_structure": "a calculated one from the Alexandria database"}, "values": {"sites": {"La1": {"Vzz_1e21_V_per_m2": -18.0, "asymmetry": 0.74, "isotope": "139La", "quadrupole_coupling_size_MHz": 89.6, "highest_NQR_line_MHz": 18.1}, "La2": {"Vzz_1e21_V_per_m2": -2.85, "asymmetry": 0.8, "isotope": "139La", "quadrupole_coupling_size_MHz": 14.2, "highest_NQR_line_MHz": 2.83}, "Ge": {"Vzz_1e21_V_per_m2": 9.24, "asymmetry": 0.1, "isotope": "73Ge", "quadrupole_coupling_size_MHz": 43.8, "highest_NQR_line_MHz": 7.3}, "Nb": {"Vzz_1e21_V_per_m2": 4.68, "asymmetry": 0.72, "Vzz_axis": "at 48° to its shortest bond (to N)", "isotope": "93Nb", "quadrupole_coupling_size_MHz": 36.2, "highest_NQR_line_MHz": 5.78}, "N1": {"Vzz_1e21_V_per_m2": 5.8, "asymmetry": 0.28, "isotope": "14N", "quadrupole_coupling_size_MHz": 2.87, "highest_NQR_line_MHz": 2.35}, "N2": {"Vzz_1e21_V_per_m2": -1.03, "asymmetry": 0.32, "isotope": "14N", "quadrupole_coupling_size_MHz": 0.509, "highest_NQR_line_MHz": 0.423}, "N3": {"Vzz_1e21_V_per_m2": 2.7, "asymmetry": 0.67, "isotope": "14N", "quadrupole_coupling_size_MHz": 1.33, "highest_NQR_line_MHz": 1.22}, "N4": {"Vzz_1e21_V_per_m2": -3.19, "asymmetry": 0.5, "isotope": "14N", "quadrupole_coupling_size_MHz": 1.58, "highest_NQR_line_MHz": 1.38}, "N5": {"Vzz_1e21_V_per_m2": 4.58, "asymmetry": 0.23, "isotope": "14N", "quadrupole_coupling_size_MHz": 2.26, "highest_NQR_line_MHz": 1.83}}}, "ground_state": {"method": "r²SCAN", "program": "dft", "energy_above_hull_meV_per_atom": 67, "magnetic_order": "none"}, "notes_on_the_results": {"notes": ["By Löwdin's projections, Nb's d orbitals hold 3.46 electrons, and dxy + dx²−y² − (dxz + dyz)/2 − dz² is 0.00, with z along the axis of Vzz. These counts move charge from anions to cations, so they compare only between sites with like neighbours, and to about 0.03 electron. A positive imbalance makes Vzz more positive, but uneven p orbitals, which aren't counted, often outweigh it.", "Where the asymmetry is near 1, Vzz's sign and axis say little.", "The remaining notes are on the crystal's structure and ground state.", "At its size, the gap in r²SCAN is typically 20 to 40% too narrow, by our tests, and can be under half the real one."]}, "run_times": {"this_property": ["r²SCAN single point with electric field gradients (18 atoms, 160 k-points): 42 s on 4 vCPUs (AMD EPYC).", "r²SCAN single point (18 atoms, 160 k-points): 57 s on 4 vCPUs (AMD EPYC).", "Together these used 6.6 vCPU-minutes."]}}